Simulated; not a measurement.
{"formula": "LiNp5S8", "space_group": "P1", "property": "magnetic ground state among collinear orders", "method": {"name": "r²SCAN", "program": "dft", "known_error": "On compounds of Ce, Yb and the actinides in our tests, it told rightly whether a magnet has a net moment or is an antiferromagnet in 29 of 41, and gave moments to 30 of 43 that have no magnetic order."}, "notes": ["The moments are spins alone, and a site's is that within a sphere whose radius is about 0.4 of its atom's shortest bond.", "A label such as Np2 counts that element's sites, in the structure's order.", "The values with spin–orbit coupling rest on a further run, with no atom moved and the spins started along c. All the others leave it out. A small change in an actinide's spin doesn't show that the coupling matters little.", "A partly filled 5f shell has several states in r²SCAN, and a calculation can end in one that is up to 0.1 eV per atom above the lowest, with another gap and another ranking of the magnetic orders. An order of the 5f electrons can distort a crystal far more here than it really does: in our tests it strained a cubic one by 3.5%.", "The moments on neptunium are the spins alone, without the orbital moment, which opposes the spin and is usually as large or larger. The real moments on neptunium, and their order, may be quite different, or they may vanish.", "r²SCAN puts the filled 5f levels of neptunium too high and the empty ones too low, so the real gap may be much wider than r²SCAN's.", "With spin–orbit coupling a gap in r²SCAN is usually too narrow, so it needn't be nearer the real one than the gap without."], "caution": "Some of these results are doubtful; see the notes after them.", "structure": {"cell": {"a": 7.328, "b": 7.336, "c": 7.342, "alpha": 109.7, "beta": 108.71, "gamma": 109.55}, "sites": [["Li", "1a", 0, 0, 0], ["Np", "1a", 0.1568, 0.8814, 0.5304], ["Np", "1a", 0.2854, 0.5058, 0.7849], ["Np", "1a", 0.5369, 0.6192, 0.412], ["Np", "1a", 0.6597, 0.1234, 0.2743], ["Np", "1a", 0.7938, 0.3873, 0.9174], ["S", "1a", 0.0631, 0.3987, 0.3089], ["S", "1a", 0.2755, 0.7485, 0.1691], ["S", "1a", 0.4143, 0.2593, 0.0108], ["S", "1a", 0.4311, 0.2654, 0.528], ["S", "1a", 0.5511, 0.9041, 0.8], ["S", "1a", 0.7668, 0.761, 0.1551], ["S", "1a", 0.9109, 0.1114, 0.6513], ["S", "1a", 0.925, 0.6177, 0.6714]], "relaxed_in": "r²SCAN", "starting_structure": "a calculated one from the Alexandria database"}, "values": {"magnetic_order": "ferromagnetic", "kind_of_order_is_decided_in_this_method": false, "net_moment_μB_per_formula_unit": 20.0, "magnetisation_T": 0.76, "site_moments_μB": {"Np2": 3.66, "Np5": 3.66, "Np4": 3.69, "Np3": 3.67, "Np1": 3.68, "S1": -0.04, "S3": -0.05, "S8": -0.05, "S6": -0.05, "S4": -0.05, "S7": -0.04, "S2": -0.05, "S5": -0.04}, "with_spin_orbit": {"sizes_of_spin_moments_μB": {"Np": 3.53}, "net_spin_moment_μB_per_formula_unit": 19.37}, "without_it_on_the_same_k_points": {"sizes_of_spin_moments_μB": {"Np": 3.67}, "net_spin_moment_μB_per_formula_unit": 20.0}, "list_of_orders_from_another_structure_or_filling": [{"order": "spins opposed in half of the Np–Np pairs at 3.90 Å, half at 5.70 Å, half at 5.74 Å and all at 5.82 Å", "energy_meV_per_magnetic_atom": -20}, {"order": "spins opposed in 1/4 of the Np–Np pairs at 3.90 Å, half at 5.70 Å, half at 5.74 Å and 1/4 at 5.82 Å", "energy_meV_per_magnetic_atom": -18.0}, {"order": "spins opposed in 3/4 of the Np–Np pairs at 3.90 Å, half at 5.70 Å, half at 5.74 Å and 3/4 at 5.82 Å", "energy_meV_per_magnetic_atom": -16.4}, {"order": "spins opposed in half of the Np–Np pairs at 3.90 Å, half at 5.70 Å, half at 5.74 Å and half at 5.82 Å", "energy_meV_per_magnetic_atom": -16.2}, {"order": "parallel spins", "energy_meV_per_magnetic_atom": 0}]}, "ground_state": {"method": "r²SCAN", "program": "dft", "energy_above_hull_meV_per_atom": 23}, "notes_on_the_results": {"notes": ["By their coarse meshes of k-points, the list's energies can be several meV off.", "The crystal's relaxation began in space group I-4 with 14 atoms in the primitive cell, and didn't keep that symmetry.", "The magnetic order is undecided, since an order that lay near or below parallel spins in rougher runs has no final run on this structure. The values are for the lowest that has one. The pairs that S bridges at over 140° are Np–S–Np at 5.70 to 5.86 Å (157 to 166°).", "This is the lowest state found from 13 collinear starts. The list's distances and energies, per Np, are from rougher runs with fewer k-points, on the structure to which parallel spins first relaxed. With the two compared states relaxed and with the full k-points, the best other state (spins opposed in 1/4 of the pairs at 3.90 Å, half at 5.70 Å, half at 5.74 Å and 1/4 at 5.82 Å) lies 8.2 meV per Np higher. The list leaves out further states, from +6.4 up.", "Parallel spins gain 34 meV per Np by a distortion that changes the crystal's symmetry, to which an opposed order led. Much of that gain may come from another filling of the f orbitals, and not from the atoms' moves.", "Another order, which lay 16.4 meV per Np below parallel spins in the rougher runs, has no final run on this state's structure. So their lead may be smaller.", "The list is from before parallel spins gained 34 meV per Np, so its differences hold much of that gain, and aren't couplings of the spins."]}}